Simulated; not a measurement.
{"formula": "MnF2", "space_group": "Pbcn", "property": "electric field gradients and quadrupole couplings", "method": {"name": "r²SCAN+U (U = 1.7 eV on Mn)", "program": "dft", "known_error": "In our tests on 74 crystals, none a known magnet or with a U, 83 quadrupole couplings lay typically 10% from the measured ones, but small ones can be far off, and in four salts with nearly degenerate d orbitals Fe's Mössbauer splittings were mostly 1.6 to 3 times too large."}, "notes": ["The gradients are for atoms at rest. Vzz is the tensor's principal value of largest size. A coupling is the size of eQVzz/h, for the isotope's tabulated quadrupole moment Q (Stone, IAEA, INDC(NDS)-0833, 2021).", "The gradients are those of the magnetic state, whose order, uneven filling of the orbitals or slight distortion can give a site a gradient or an asymmetry that the structure's symmetry forbids. Where it makes a site's atoms differ, the largest is given. An NQR line leaves out the hyperfine field of that order, which would split it.", "The remaining notes are on the crystal's structure and ground state.", "In our tests on five chlorides and bromides, the gap in r²SCAN with a U was up to 1.5 eV too narrow. We have tested no fluoride, whose gap may be several eV too narrow.", "r²SCAN+U can choose the wrong magnetic order, or give one to a crystal that really has none."], "values": {"sites": {"Mn": {"Vzz_1e21_V_per_m2": -1.31, "asymmetry": 0.06, "Vzz_axis": "at 41° to its shortest bond (to F)", "isotope": "55Mn", "quadrupole_coupling_size_MHz": 10.4, "highest_NQR_line_MHz": 3.13}, "F": {"Vzz_1e21_V_per_m2": -5.44, "asymmetry": 0.54}}}, "structure": {"cell": {"a": 4.956, "b": 5.817, "c": 5.364}, "sites": [["Mn", "4c", 0, 0.1708, 0.25], ["F", "8d", 0.2285, 0.1059, 0.5789]], "relaxed_in": "r²SCAN+U (U = 1.7 eV on Mn)", "starting_structure": "a calculated one from the Materials Project"}, "ground_state": {"method": "r²SCAN+U", "program": "dft", "energy_above_hull_meV_per_atom": 0, "magnetic_order": "antiferromagnetic"}, "notes_on_the_results": {"notes": ["Among the atoms of Mn, Vzz lies along 2 different directions.", "By Löwdin's projections, Mn's d orbitals hold 5.19 electrons, and dxy + dx²−y² − (dxz + dyz)/2 − dz² is −0.01, with z along the axis of Vzz. These counts move charge from anions to cations, so they compare only between sites with like neighbours, and to about 0.03 electron. A positive imbalance makes Vzz more positive, but uneven p orbitals, which aren't counted, often outweigh it."]}, "run_times": {"this_property": ["r²SCAN+U single point with electric field gradients (12 atoms, 240 k-points, spin-polarised): 18 s on 16 vCPUs (AMD EPYC).", "r²SCAN+U single point (12 atoms, 240 k-points, spin-polarised): 18 s on 16 vCPUs (AMD EPYC).", "Together these used 9.6 vCPU-minutes."]}}